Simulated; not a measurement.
{"series": "Core levels after adsorption of BF3 on monoclinic HfO₂(-111)", "what_changes": "how the surface is ended", "about": "These values are gathered from the members' own records, and the series may have further members that aren't given here. A pair of members is compared in the methods that have both. The methods disagree on it if two put it in opposite orders, each by more than any stated margin, and it's otherwise too close to tell if one is within that margin. Signs are counted likewise. A percentage is null where the mean size is within the margin. Agreement between methods doesn't show that they're right.", "quantities": [{"quantity": "B 1s binding energy from the clean face's vacuum level, in eV", "methods_and_checks": ["Plane-wave PAW DFT in VASP 6.6.1, as the difference of total energies with and without a core hole, corrected on a surface for the hole's periodic images. Each functional takes the same structure, which r²SCAN+rVV10 in our DFT code relaxed, mostly from a learned potential's proposal. Each element's binding energies are tied to one measured line, so the functionals' agreement on their size shows little, and it's their changes between members that test them. The runs have a frozen core, and on our test molecules r²SCAN's 2p shifts of Al, Si, P and S were on average 6 to 7% larger than all-electron PySCF's, by up to 0.6 eV, and some metals' were off by as large a share or more. A small shift whose initial- and final-state parts nearly cancel can be off by a larger one. A member with unlike atoms of an element gives the sort that its note names. Unless the quantity names an element, that atom can be of another element from one member to the next, as the one that binds comes first. Outside metals each face has its own zero, its vacuum level, so a change of binding energy between faces includes that of their potentials, and spectra wouldn't show it as it stands. Members can differ in their site and coverage, and their own records have the known errors."], "members": [{"member": "bare monoclinic HfO₂(-111)", "note": "1s of B in BF3, bonded to 3 F, and to O of the surface; its sort is unchecked against measurements", "r²SCAN": 199.25, "HSE06": 199.17, "PBEsol": 199.15}, {"member": "fluorinated monoclinic HfO₂(-111), with 18.3 F per nm²", "note": "1s of B in BF3, bonded to 3 F, and to F of the surface; its sort is unchecked against measurements", "r²SCAN": 201.57, "HSE06": 201.54, "PBEsol": 201.32}, {"member": "hydroxylated monoclinic HfO₂(-111), with 2.3 terminal OH and 2.3 bridging OH per nm²", "note": "1s of B in BF3, bonded to 3 F, and to O of the surface; its sort is unchecked against measurements", "r²SCAN": 199.53, "HSE06": 199.44, "PBEsol": 199.4}], "agreement": {"margin": 0.1, "all methods": {"on_each_member's_sign": {"agree": 3, "disagree": 0}, "on_each_pair's_order": {"agree": 3, "disagree": 0}}, "HSE06 against r²SCAN": {"on_each_member's_sign": {"agree": 3, "disagree": 0}, "on_each_pair's_order": {"agree": 3, "disagree": 0}, "mean_difference": -0.0667, "mean_absolute_difference_as_percent_of_the_mean_size": 0.0, "mean_absolute_difference_in_changes_between_members_as_percent_of_their_mean_size": 2.6}, "PBEsol against r²SCAN": {"on_each_member's_sign": {"agree": 3, "disagree": 0}, "on_each_pair's_order": {"agree": 3, "disagree": 0}, "mean_difference": -0.16, "mean_absolute_difference_as_percent_of_the_mean_size": 0.1, "mean_absolute_difference_in_changes_between_members_as_percent_of_their_mean_size": 6.5}}}, {"quantity": "shift from free BF3's B bonded to 3 F, in eV", "methods_and_checks": ["Plane-wave PAW DFT in VASP 6.6.1, as the difference of total energies with and without a core hole, corrected on a surface for the hole's periodic images. Each functional takes the same structure, which r²SCAN+rVV10 in our DFT code relaxed, mostly from a learned potential's proposal. Each element's binding energies are tied to one measured line, so the functionals' agreement on their size shows little, and it's their changes between members that test them. The runs have a frozen core, and on our test molecules r²SCAN's 2p shifts of Al, Si, P and S were on average 6 to 7% larger than all-electron PySCF's, by up to 0.6 eV, and some metals' were off by as large a share or more. A small shift whose initial- and final-state parts nearly cancel can be off by a larger one. A member with unlike atoms of an element gives the sort that its note names. Unless the quantity names an element, that atom can be of another element from one member to the next, as the one that binds comes first. Outside metals each face has its own zero, its vacuum level, so a change of binding energy between faces includes that of their potentials, and spectra wouldn't show it as it stands. Members can differ in their site and coverage, and their own records have the known errors."], "members": [{"member": "bare monoclinic HfO₂(-111)", "note": "1s of B in BF3, bonded to 3 F, and to O of the surface; counted from free BF3's B bonded to 3 F; its sort is unchecked against measurements", "r²SCAN": -3.66, "HSE06": -3.69, "PBEsol": -3.59}, {"member": "fluorinated monoclinic HfO₂(-111), with 18.3 F per nm²", "note": "1s of B in BF3, bonded to 3 F, and to F of the surface; counted from free BF3's B bonded to 3 F; its sort is unchecked against measurements", "r²SCAN": -1.35, "HSE06": -1.32, "PBEsol": -1.43}, {"member": "hydroxylated monoclinic HfO₂(-111), with 2.3 terminal OH and 2.3 bridging OH per nm²", "note": "1s of B in BF3, bonded to 3 F, and to O of the surface; counted from free BF3's B bonded to 3 F; its sort is unchecked against measurements", "r²SCAN": -3.38, "HSE06": -3.42, "PBEsol": -3.35}], "agreement": {"margin": 0.1, "all methods": {"on_each_member's_sign": {"agree": 3, "disagree": 0}, "on_each_pair's_order": {"agree": 3, "disagree": 0}}, "HSE06 against r²SCAN": {"on_each_member's_sign": {"agree": 3, "disagree": 0}, "on_each_pair's_order": {"agree": 3, "disagree": 0}, "mean_difference": -0.0133, "mean_absolute_difference_as_percent_of_the_mean_size": 1.2, "mean_absolute_difference_in_changes_between_members_as_percent_of_their_mean_size": 3.0}, "PBEsol against r²SCAN": {"on_each_member's_sign": {"agree": 3, "disagree": 0}, "on_each_pair's_order": {"agree": 3, "disagree": 0}, "mean_difference": 0.00667, "mean_absolute_difference_as_percent_of_the_mean_size": 2.1, "mean_absolute_difference_in_changes_between_members_as_percent_of_their_mean_size": 6.5}}}, {"quantity": "F 1s binding energy from the clean face's vacuum level, in eV", "methods_and_checks": ["Plane-wave PAW DFT in VASP 6.6.1, as the difference of total energies with and without a core hole, corrected on a surface for the hole's periodic images. Each functional takes the same structure, which r²SCAN+rVV10 in our DFT code relaxed, mostly from a learned potential's proposal. Each element's binding energies are tied to one measured line, so the functionals' agreement on their size shows little, and it's their changes between members that test them. The runs have a frozen core, and on our test molecules r²SCAN's 2p shifts of Al, Si, P and S were on average 6 to 7% larger than all-electron PySCF's, by up to 0.6 eV, and some metals' were off by as large a share or more. A small shift whose initial- and final-state parts nearly cancel can be off by a larger one. A member with unlike atoms of an element gives the sort that its note names. Unless the quantity names an element, that atom can be of another element from one member to the next, as the one that binds comes first. Outside metals each face has its own zero, its vacuum level, so a change of binding energy between faces includes that of their potentials, and spectra wouldn't show it as it stands. Members can differ in their site and coverage, and their own records have the known errors."], "members": [{"member": "bare monoclinic HfO₂(-111)", "note": "1s of F in BF3, bonded to B, and to Hf of the surface; its sort is unchecked against measurements", "r²SCAN": 691.41, "HSE06": 691.35, "PBEsol": 691.38}, {"member": "fluorinated monoclinic HfO₂(-111), with 18.3 F per nm²", "note": "1s of F in BF3, bonded to B, and to Hf of the surface; its sort is unchecked against measurements", "r²SCAN": 693.39, "HSE06": 693.4, "PBEsol": 693.23}, {"member": "hydroxylated monoclinic HfO₂(-111), with 2.3 terminal OH and 2.3 bridging OH per nm²", "note": "1s of F in BF3, bonded to B, and to Hf of the surface; its sort is unchecked against measurements", "r²SCAN": 691.61, "HSE06": 691.57, "PBEsol": 691.55}], "agreement": {"margin": 0.1, "all methods": {"on_each_member's_sign": {"agree": 3, "disagree": 0}, "on_each_pair's_order": {"agree": 3, "disagree": 0}}, "HSE06 against r²SCAN": {"on_each_member's_sign": {"agree": 3, "disagree": 0}, "on_each_pair's_order": {"agree": 3, "disagree": 0}, "mean_difference": -0.03, "mean_absolute_difference_as_percent_of_the_mean_size": 0.0, "mean_absolute_difference_in_changes_between_members_as_percent_of_their_mean_size": 3.5}, "PBEsol against r²SCAN": {"on_each_member's_sign": {"agree": 3, "disagree": 0}, "on_each_pair's_order": {"agree": 3, "disagree": 0}, "mean_difference": -0.0833, "mean_absolute_difference_as_percent_of_the_mean_size": 0.0, "mean_absolute_difference_in_changes_between_members_as_percent_of_their_mean_size": 6.6}}}, {"quantity": "shift from free BF3's F bonded to B, in eV", "methods_and_checks": ["Plane-wave PAW DFT in VASP 6.6.1, as the difference of total energies with and without a core hole, corrected on a surface for the hole's periodic images. Each functional takes the same structure, which r²SCAN+rVV10 in our DFT code relaxed, mostly from a learned potential's proposal. Each element's binding energies are tied to one measured line, so the functionals' agreement on their size shows little, and it's their changes between members that test them. The runs have a frozen core, and on our test molecules r²SCAN's 2p shifts of Al, Si, P and S were on average 6 to 7% larger than all-electron PySCF's, by up to 0.6 eV, and some metals' were off by as large a share or more. A small shift whose initial- and final-state parts nearly cancel can be off by a larger one. A member with unlike atoms of an element gives the sort that its note names. Unless the quantity names an element, that atom can be of another element from one member to the next, as the one that binds comes first. Outside metals each face has its own zero, its vacuum level, so a change of binding energy between faces includes that of their potentials, and spectra wouldn't show it as it stands. Members can differ in their site and coverage, and their own records have the known errors."], "members": [{"member": "bare monoclinic HfO₂(-111)", "note": "1s of F in BF3, bonded to B, and to Hf of the surface; counted from free BF3's F bonded to B; its sort is unchecked against measurements", "r²SCAN": -3.4, "HSE06": -3.46, "PBEsol": -3.41}, {"member": "fluorinated monoclinic HfO₂(-111), with 18.3 F per nm²", "note": "1s of F in BF3, bonded to B, and to Hf of the surface; counted from free BF3's F bonded to B; its sort is unchecked against measurements", "r²SCAN": -1.42, "HSE06": -1.41, "PBEsol": -1.55}, {"member": "hydroxylated monoclinic HfO₂(-111), with 2.3 terminal OH and 2.3 bridging OH per nm²", "note": "1s of F in BF3, bonded to B, and to Hf of the surface; counted from free BF3's F bonded to B; its sort is unchecked against measurements", "r²SCAN": -3.2, "HSE06": -3.25, "PBEsol": -3.23}], "agreement": {"margin": 0.1, "all methods": {"on_each_member's_sign": {"agree": 3, "disagree": 0}, "on_each_pair's_order": {"agree": 3, "disagree": 0}}, "HSE06 against r²SCAN": {"on_each_member's_sign": {"agree": 3, "disagree": 0}, "on_each_pair's_order": {"agree": 3, "disagree": 0}, "mean_difference": -0.0333, "mean_absolute_difference_as_percent_of_the_mean_size": 1.5, "mean_absolute_difference_in_changes_between_members_as_percent_of_their_mean_size": 3.5}, "PBEsol against r²SCAN": {"on_each_member's_sign": {"agree": 3, "disagree": 0}, "on_each_pair's_order": {"agree": 3, "disagree": 0}, "mean_difference": -0.0567, "mean_absolute_difference_as_percent_of_the_mean_size": 2.1, "mean_absolute_difference_in_changes_between_members_as_percent_of_their_mean_size": 6.1}}}, {"quantity": "shift from the substrate's own line, of a surface atom that the species has changed, in eV", "methods_and_checks": ["Plane-wave PAW DFT in VASP 6.6.1, as the difference of total energies with and without a core hole, corrected on a surface for the hole's periodic images. Each functional takes the same structure, which r²SCAN+rVV10 in our DFT code relaxed, mostly from a learned potential's proposal. Each element's binding energies are tied to one measured line, so the functionals' agreement on their size shows little, and it's their changes between members that test them. The runs have a frozen core, and on our test molecules r²SCAN's 2p shifts of Al, Si, P and S were on average 6 to 7% larger than all-electron PySCF's, by up to 0.6 eV, and some metals' were off by as large a share or more. A small shift whose initial- and final-state parts nearly cancel can be off by a larger one. A member with unlike atoms of an element gives the sort that its note names. Unless the quantity names an element, that atom can be of another element from one member to the next, as the one that binds comes first. Outside metals each face has its own zero, its vacuum level, so a change of binding energy between faces includes that of their potentials, and spectra wouldn't show it as it stands. Members can differ in their site and coverage, and their own records have the known errors."], "members": [{"member": "bare monoclinic HfO₂(-111)", "note": "4f7/2 of surface Hf bonded to 6 O, and to F of the species; its sort is unchecked against measurements", "r²SCAN": 0.25, "HSE06": 0.27, "PBEsol": 0.23}, {"member": "fluorinated monoclinic HfO₂(-111), with 18.3 F per nm²", "note": "4f7/2 of surface Hf bonded to 3 O and 4 F, and to F of the species; its sort is unchecked against measurements", "r²SCAN": 1.11, "HSE06": 1.15, "PBEsol": 1.05}, {"member": "hydroxylated monoclinic HfO₂(-111), with 2.3 terminal OH and 2.3 bridging OH per nm²", "note": "4f7/2 of surface Hf bonded to 6 O, and to F of the species; its sort is unchecked against measurements", "r²SCAN": 0.41, "HSE06": 0.46, "PBEsol": 0.38}], "agreement": {"margin": 0.1, "all methods": {"on_each_member's_sign": {"agree": 3, "disagree": 0}, "on_each_pair's_order": {"agree": 3, "disagree": 0}}, "HSE06 against r²SCAN": {"on_each_member's_sign": {"agree": 3, "disagree": 0}, "on_each_pair's_order": {"agree": 3, "disagree": 0}, "mean_difference": 0.0367, "mean_absolute_difference_as_percent_of_the_mean_size": 6.2, "mean_absolute_difference_in_changes_between_members_as_percent_of_their_mean_size": 3.5}, "PBEsol against r²SCAN": {"on_each_member's_sign": {"agree": 3, "disagree": 0}, "on_each_pair's_order": {"agree": 3, "disagree": 0}, "mean_difference": -0.0367, "mean_absolute_difference_as_percent_of_the_mean_size": 6.2, "mean_absolute_difference_in_changes_between_members_as_percent_of_their_mean_size": 4.7}}}]}